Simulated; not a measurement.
{"formula": "Ti2MoFe", "space_group": "Pmma", "property": "a calculation that gave no result", "of": {"calculation": "a calculation of field gradients", "settings": {"element": "Ti", "spin_orbit": false}}, "method": {"name": "a calculation of field gradients, for the crystal as relaxed in r²SCAN", "program": "dft"}, "notes": ["The remaining notes are on the crystal's structure and ground state.", "r²SCAN puts the magnetic metals Cr, Fe and Co too low in energy beside many of their compounds, so one that has been made can seem unstable, most of all where that element is among its competing phases.", "r²SCAN can give a metal moments that are too large, or that the real one lacks, and can choose the wrong order."], "structure": {"cell": {"a": 4.302, "b": 3.092, "c": 8.805}, "sites": [["Ti", "2e", 0.25, 0, 0.1148], ["Ti", "2e", 0.25, 0, 0.6344], ["Mo", "2f", 0.25, 0.5, 0.3707], ["Fe", "2f", 0.25, 0.5, 0.8813]], "relaxed_in": "r²SCAN", "starting_structure": "a calculated one from the Alexandria database"}, "ground_state": {"method": "r²SCAN", "program": "dft", "energy_above_hull_meV_per_atom": 86, "magnetic_order": "antiferromagnetic"}, "notes_on_the_results": {"notes": ["The electrons settled in another state when they were calculated again."]}, "run_times": {"this_calculation": ["r²SCAN single point with electric field gradients, 5 runs (16 atoms, spin-polarised): from 72 s (352 k-points) to 7.1 min (816 k-points) on 16 vCPUs, summing to 17 min."]}}